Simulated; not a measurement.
{"material": "HfS₂ on MoSTe", "family": "stacked monolayers of transition-metal dichalcogenides", "design": {"first": "MoSTe", "second": "HfS2"}, "what": "The band offsets of one monolayer on another. The barrier for an electron is the second sheet's conduction edge less the first's, and for a hole the first's valence edge less the second's. Where a sheet's two faces are of different elements, the one named last faces the other sheet. A polar sheet's free structure may be given either way up. No sheet's stability was tested. Structures are Cartesian, in Å.", "method": "Each free sheet is relaxed in r²SCAN+rVV10 within its structure type, after a rough relaxation in PBEsol. Its band edges against the vacuum are HSE06's, with r²SCAN's shift by spin–orbit coupling. A slightly strained common cell, relaxed in r²SCAN+rVV10, adds the dipole that joining makes. It stands for a twisted or incommensurate stack, on which the spacing and binding depend. The sheets' mixing of states and screening of each other are left out, as are excitons, and an alloy is one ordered cell. All is in VASP, without spin polarisation.", "check_against_measurements": {"summary": "Five measured barriers for electrons, all between dichalcogenides of Mo, W or Pt, were missed by 0.07 eV on average, and the difference between two that share a sheet by 0.13 eV, against 0.29 for predicting no change. Three are differences of excitons' energies that neglect their binding, so are probably too small (Baranowski 2017, Catanzaro 2023, Zhao 2024), one is converted from a valence offset (Li 2021, with Goryca 2019's gaps), and the only one from tunnelling spectra was missed by 0.26 eV (Zhang 2025). No polar sheet, no sheet of Zr, Hf or Pd, and no gap or binding energy was checked.", "properties": {"barrier for electrons": {"bar": "missed, with only five measured junctions and four independent changes, where it asks for six of each (their error in a change was 0.13 eV, against 0.29 for predicting none)", "least_change_taken_as_resolved": "0.3 eV"}}, "failed": {"barrier for holes": "an error in a change of 1.12 eV, against a bar of 0.35 and 1.07 for predicting no change, mostly through three doubtful measurements among nine"}}, "caution": "Some of these results are doubtful; see the notes after them.", "first": {"name": "MoSTe", "formula": "MoTeS", "structure_type": "trigonal prisms, like MoS₂", "edges_against_the_facing_vacuum_eV": {"r2SCAN": {"valence": -4.525, "conduction": -3.407}, "HSE06": {"valence": -4.752, "conduction": -3.243}, "HSE06_with_spin_orbit_shift": {"valence": -4.738, "conduction": -3.248}}, "edges_in_this_cell's_zone": ["0.06 Å⁻¹ from Γ", "K"], "gap_eV": 1.49, "least_direct_gap_eV": 1.747, "vacuum_rise_from_far_to_facing_side_eV": -1.564, "before_relaxing": {"symbols": ["S", "Mo", "Te"], "cell": [[3.1571, 0.0, 0.0], [-1.57855, 2.734129, 0.0], [0.0, 0.0, 17.622371]], "positions": [[-0.0, 1.822753, 7.0], [0.0, 0.0, 8.576602], [-0.0, 1.822753, 10.622371]]}, "relaxed": {"symbols": ["S", "Mo", "Te"], "cell": [[3.353592, 0.0, 0.0], [-1.676796, 2.904296, 0.0], [0.0, 0.0, 17.358721]], "positions": [[-0.0, 1.936197, 7.0], [-0.0, 0.0, 8.468787], [-0.0, 1.936197, 10.358721]]}}, "second": {"name": "HfS2", "formula": "HfS2", "structure_type": "octahedra, like CdI₂", "edges_against_the_facing_vacuum_eV": {"r2SCAN": {"valence": -6.692, "conduction": -5.065}, "HSE06": {"valence": -6.999, "conduction": -4.911}, "HSE06_with_spin_orbit_shift": {"valence": -6.925, "conduction": -4.918}}, "edges_in_this_cell's_zone": ["Γ", "M"], "gap_eV": 2.007, "least_direct_gap_eV": 2.883, "vacuum_rise_from_far_to_facing_side_eV": 0.0, "before_relaxing": {"symbols": ["S", "Hf", "S"], "cell": [[3.6465, 0.0, 0.0], [-1.82325, 3.157962, 0.0], [0.0, 0.0, 16.877623]], "positions": [[-0.0, 2.105308, 7.0], [0.0, 0.0, 8.438812], [1.82325, 1.052654, 9.877623]]}, "relaxed": {"symbols": ["S", "Hf", "S"], "cell": [[3.628752, 0.0, 0.0], [-1.814376, 3.142591, 0.0], [0.0, 0.0, 16.875097]], "positions": [[-0.0, 2.095061, 7.0], [-0.0, 0.0, 8.437548], [1.814376, 1.04753, 9.875097]]}}, "alignment": "type II or III, which this method doesn't settle. In the free sheets the conduction edge of HfS₂ is 0.18 eV below the valence edge of MoSTe, and with the dipole it is 0.34 eV above", "barriers_from_first_into_second_eV": {"electron": -1.152, "hole": 1.669}, "stack": {"principal_strains": [[-0.0123, -0.0123], [0.0127, 0.0127]], "spacing_A": 3.62, "rigid_binding_meV_per_A2": 16.37, "rise_of_second_sheet_by_the_dipole_eV": 0.518, "before_relaxing": {"symbols": ["S", "Mo", "Te", "S", "Mo", "Te", "S", "Mo", "Te", "S", "Mo", "Te", "S", "Mo", "Te", "S", "Mo", "Te", "S", "Mo", "Te", "S", "Mo", "Te", "S", "Mo", "Te", "S", "Mo", "Te", "S", "Mo", "Te", "S", "Mo", "Te", "S", "Mo", "Te", "S", "Mo", "Te", "S", "Mo", "Te", "S", "Mo", "Te", "S", "Hf", "S", "S", "Hf", "S", "S", "Hf", "S", "S", "Hf", "S", "S", "Hf", "S", "S", "Hf", "S", "S", "Hf", "S", "S", "Hf", "S", "S", "Hf", "S", "S", "Hf", "S", "S", "Hf", "S", "S", "Hf", "S", "S", "Hf", "S"], "cell": [[13.250041, 0.0, 0.0], [-6.625021, 11.474873, 0.0], [0.0, 0.0, 23.725818]], "positions": [[-0.0, 1.912478, 7.0], [0.0, 0.0, 8.468787], [-0.0, 1.912478, 10.358721], [-1.656255, 4.781197, 7.0], [-1.656255, 2.868718, 8.468787], [-1.656255, 4.781197, 10.358721], [-3.312511, 7.649915, 7.0], [-3.312511, 5.737436, 8.468787], [-3.312511, 7.649915, 10.358721], [-4.968766, 10.518633, 7.0], [-4.968766, 8.606154, 8.468787], [-4.968766, 10.518633, 10.358721], [3.31251, 1.912478, 7.0], [3.31251, 0.0, 8.468787], [3.31251, 1.912478, 10.358721], [1.656255, 4.781197, 7.0], [1.656255, 2.868718, 8.468787], [1.656255, 4.781197, 10.358721], [-0.0, 7.649915, 7.0], [-0.0, 5.737436, 8.468787], [-0.0, 7.649915, 10.358721], [-1.656256, 10.518633, 7.0], [-1.656256, 8.606154, 8.468787], [-1.656256, 10.518633, 10.358721], [6.62502, 1.912478, 7.0], [6.625021, 0.0, 8.468787], [6.62502, 1.912478, 10.358721], [4.968765, 4.781197, 7.0], [4.968765, 2.868718, 8.468787], [4.968765, 4.781197, 10.358721], [3.31251, 7.649915, 7.0], [3.31251, 5.737436, 8.468787], [3.31251, 7.649915, 10.358721], [1.656254, 10.518633, 7.0], [1.656255, 8.606154, 8.468787], [1.656254, 10.518633, 10.358721], [9.937531, 1.912478, 7.0], [9.937531, 0.0, 8.468787], [9.937531, 1.912478, 10.358721], [8.281275, 4.781197, 7.0], [8.281276, 2.868718, 8.468787], [8.281275, 4.781197, 10.358721], [6.62502, 7.649915, 7.0], [6.62502, 5.737436, 8.468787], [6.62502, 7.649915, 10.358721], [4.968765, 10.518633, 7.0], [4.968765, 8.606154, 8.468787], [4.968765, 10.518633, 10.358721], [9.483105, 1.34691, 16.725818], [11.011956, 2.818048, 15.28827], [8.973488, 3.406503, 13.850721], [6.93502, 3.994957, 16.725818], [8.463871, 5.466095, 15.28827], [6.425403, 6.05455, 13.850721], [5.915786, 0.464227, 16.725818], [7.444637, 1.935365, 15.28827], [5.40617, 2.52382, 13.850721], [4.386935, 6.643005, 16.725818], [5.915786, 8.114143, 15.28827], [3.877318, 8.702598, 13.850721], [3.367701, 3.112275, 16.725818], [4.896552, 4.583413, 15.28827], [2.858085, 5.171868, 13.850721], [-4.276554, 11.056417, 16.725818], [3.877319, 1.052683, 15.28827], [1.838851, 1.641138, 13.850721], [1.83885, 9.291052, 16.725818], [3.367701, 10.76219, 15.28827], [1.329233, 11.350645, 13.850721], [0.819616, 5.760322, 16.725818], [2.348467, 7.23146, 15.28827], [0.31, 7.819915, 13.850721], [-0.199617, 2.229592, 16.725818], [1.329234, 3.70073, 15.28827], [-0.709234, 4.289185, 13.850721], [5.406169, 10.173735, 16.725818], [0.31, 0.17, 15.28827], [11.521573, 0.758455, 13.850721], [-1.728469, 8.40837, 16.725818], [-0.199618, 9.879508, 15.28827], [-2.238085, 10.467963, 13.850721], [10.502339, 4.87764, 16.725818], [-1.218851, 6.348778, 15.28827], [-3.257319, 6.937233, 13.850721], [7.954254, 7.525687, 16.725818], [-3.766936, 8.996825, 15.28827], [7.444637, 9.58528, 13.850721]]}, "relaxed": {"symbols": ["S", "Mo", "Te", "S", "Mo", "Te", "S", "Mo", "Te", "S", "Mo", "Te", "S", "Mo", "Te", "S", "Mo", "Te", "S", "Mo", "Te", "S", "Mo", "Te", "S", "Mo", "Te", "S", "Mo", "Te", "S", "Mo", "Te", "S", "Mo", "Te", "S", "Mo", "Te", "S", "Mo", "Te", "S", "Mo", "Te", "S", "Mo", "Te", "S", "Hf", "S", "S", "Hf", "S", "S", "Hf", "S", "S", "Hf", "S", "S", "Hf", "S", "S", "Hf", "S", "S", "Hf", "S", "S", "Hf", "S", "S", "Hf", "S", "S", "Hf", "S", "S", "Hf", "S", "S", "Hf", "S", "S", "Hf", "S"], "cell": [[13.250041, 0.0, 0.0], [-6.625021, 11.474873, 0.0], [0.0, 0.0, 23.851837]], "positions": [[-0.00012, 1.911898, 7.002433], [4.7e-05, 0.000321, 8.483625], [-0.00063, 1.913452, 10.396062], [-1.657197, 4.780849, 7.001416], [-1.656752, 2.868583, 8.482518], [-1.660266, 4.783818, 10.390707], [-3.313257, 7.649509, 7.000697], [9.93619, 5.738227, 8.480498], [-3.312606, 7.654715, 10.386439], [-4.969441, 10.519366, 7.001763], [8.280455, 8.607563, 8.480404], [-4.965277, 10.521103, 10.392514], [3.312638, 1.912903, 7.002023], [3.313363, 0.000907, 8.480033], [3.315672, 1.912727, 10.393988], [1.656768, 4.780762, 7.001769], [1.656119, 2.868139, 8.482491], [1.652787, 4.780232, 10.392571], [0.000139, 7.649408, 7.0], [-0.001061, 5.736093, 8.478728], [-0.002598, 7.648656, 10.382454], [-1.65566, 10.519521, 7.000261], [-1.656534, 8.606707, 8.476116], [-1.652063, 10.518515, 10.384992], [6.625399, 1.912495, 7.001966], [6.626867, 0.000222, 8.479451], [6.628202, 1.911164, 10.39367], [4.968504, 4.781262, 7.002584], [4.969865, 2.868773, 8.482414], [4.96857, 4.780349, 10.396697], [3.313071, 7.648839, 7.001683], [3.312172, 5.735957, 8.482313], [3.31014, 7.646018, 10.392082], [1.656614, 10.51886, 7.001057], [1.656784, 8.604742, 8.478117], [1.65762, 10.513679, 10.388624], [9.937632, 1.912368, 7.002219], [9.938415, -0.000584, 8.481912], [9.936964, 1.911661, 10.395143], [8.281185, 4.781341, 7.002223], [8.281798, 2.869198, 8.482475], [8.280126, 4.783921, 10.394955], [6.624716, 7.649862, 7.002131], [6.62442, 5.737791, 8.482792], [6.624895, 7.651353, 10.394711], [4.969472, 10.518771, 7.002337], [4.96842, 8.605664, 8.482307], [4.96909, 10.516542, 10.395563], [9.484166, 1.348594, 16.851175], [11.011856, 2.817627, 15.436227], [8.972978, 3.404635, 14.008894], [6.934962, 3.995491, 16.851804], [8.463444, 5.466388, 15.43727], [6.427059, 6.053621, 14.009015], [5.914464, 0.46446, 16.851837], [7.445357, 1.935673, 15.437229], [5.403578, 2.526037, 14.009468], [4.386956, 6.643954, 16.851782], [5.915499, 8.114513, 15.436894], [3.87852, 8.70538, 14.012025], [3.368626, 3.112077, 16.851251], [4.896777, 4.583316, 15.436905], [2.860844, 5.172854, 14.010828], [-4.277845, 11.057424, 16.851337], [3.877429, 1.053107, 15.437118], [1.837112, 1.640556, 14.009087], [1.840283, 9.291113, 16.851499], [3.368562, 10.762027, 15.436894], [1.326936, 11.354478, 14.014948], [0.818566, 5.75973, 16.851212], [2.348788, 7.230391, 15.437932], [0.311883, 7.820988, 14.019717], [-0.199515, 2.228125, 16.851485], [1.328928, 3.699755, 15.436854], [-0.705237, 4.287622, 14.012567], [5.405294, 10.174365, 16.851766], [0.309737, 0.170272, 15.436077], [11.521923, 0.759203, 14.00914], [-1.728502, 8.409101, 16.851399], [-0.198986, 9.879669, 15.438988], [-2.240736, 10.466788, 14.016998], [-2.747063, 4.877022, 16.851576], [-1.219505, 6.348208, 15.438469], [-3.257064, 6.933165, 14.016232], [7.953203, 7.527024, 16.851713], [-3.767632, 8.997853, 15.438086], [7.442464, 9.582769, 14.011292]]}}, "notes_on_the_results": {"warnings": ["Whatever its alignment is said to be, the junction has next to no gap, by HSE06's or r²SCAN's edges or at the k-points of the strained stack. Electrons can then cross between the sheets, which the stack's coarse k-mesh counts badly, so the dipole, the barriers and the type of alignment are unreliable."]}, "run_times": ["r²SCAN+rVV10 relaxation of a free sheet in VASP, on 10×10 k-points (3 atoms): 472 s on 16 vCPUs (Intel Xeon).", "r²SCAN and HSE06 bands of a free sheet in VASP, on 18×18 k-points, 2 runs (3 atoms): 206 to 262 s each on 16 vCPUs (Intel Xeon).", "r²SCAN bands of a free sheet with spin–orbit coupling in VASP, on 36×36 k-points, 2 runs (3 atoms): 470 to 525 s each on 16 vCPUs (AMD EPYC, Intel Xeon).", "r²SCAN+rVV10 relaxation of a free sheet in VASP, on 9×9 k-points (3 atoms): 265 s on 16 vCPUs (Intel Xeon).", "r²SCAN+rVV10 search for the stack's spacing in VASP, on 2×2 k-points (87 atoms): 2,983 s on 60 vCPUs (AMD EPYC).", "r²SCAN+rVV10 relaxation of the stack in VASP, on 2×2 k-points (87 atoms): 2,321 s on 60 vCPUs (AMD EPYC).", "r²SCAN+rVV10 energy and dipole of the stack in VASP, on 2×2 k-points (87 atoms): 1,069 s on 60 vCPUs (AMD EPYC).", "r²SCAN+rVV10 energy and dipole of the stack's lower sheet in VASP, on 2×2 k-points (48 atoms): 5,340 s on 60 vCPUs (AMD EPYC).", "r²SCAN+rVV10 energy and dipole of the stack's upper sheet in VASP, on 2×2 k-points (39 atoms): 620 s on 60 vCPUs (AMD EPYC)."]}